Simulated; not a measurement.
{"formula": "InSbSe", "space_group": "Pm", "property": "large polarons", "method": {"name": "r²SCAN+rVV10, by Fröhlich's model and Feynman's solution of it, from the band masses, the Born charges and the vibrations at Γ, with the response to a field in r²SCAN", "program": "dft", "known_error": "In our tests on six simple semiconductors and halides, the electrons' coupling lay within 20% of the value that follows from measurements in five (listed by Devreese, arXiv:cond-mat/0004497) and was half of it in CuCl (whose measured phonon we took from memory), and holes, edges of d or f bands and compounds of Pb, Bi or Po weren't tested."}, "notes": ["Spin–orbit coupling is left out. Where an edge is made of the levels of In or Sb or Se, other than s levels, it can change that carrier's mass severalfold, and the other values change with the mass.", "Masses are in electron masses, at the polar phonons' energy from each band edge, and α is the Fröhlich coupling. The model leaves out short-range forces, which can trap a carrier whatever its α.", "Here k is in the reciprocal vectors of the cell that is given.", "The remaining notes are on the crystal's structure and ground state.", "Without spin–orbit coupling, a narrow gap in r²SCAN+rVV10 of a compound of Sb, Te, Hg or Tl can be too wide as well as too narrow."], "caution": "Some of these results are doubtful; see the notes after them.", "structure": {"cell": {"a": 6.799, "b": 4.073, "c": 7.56, "beta": 106.9}, "sites": [["In", "1a", 0, 0, 0], ["In", "1b", 0.4662, 0.5, 0.0224], ["Sb", "1a", 0.2001, 0, 0.3854], ["Sb", "1b", 0.4986, 0.5, 0.401], ["Se", "1a", 0.5966, 0, 0.8639], ["Se", "1b", 0.0806, 0.5, 0.8069]], "relaxed_in": "r²SCAN+rVV10", "starting_structure": "a calculated one from the Alexandria database"}, "values": {"electron_frohlich_coupling": 0.404, "electron_polaron_binding_meV": 8.7, "electron_polaron_mass_m_e": 0.38, "hole_frohlich_coupling": 0.717, "hole_polaron_binding_meV": 16, "hole_polaron_mass_m_e": 0.88, "mean_longitudinal_polar_phonon_meV": 21}, "ground_state": {"method": "r²SCAN+rVV10", "program": "dft", "energy_above_hull_meV_per_atom": 28, "magnetic_order": "none"}, "notes_on_the_results": {"notes": ["ε∞ is 7.80 and ε₀ is 9.82, and 1/ε∞ − 1/ε₀, as a mean over directions, is 0.0263. The longitudinal polar modes that screen most lie between 16 and 27 meV.", "Electrons, at Γ: the conductivity mass is 0.36, and α uses ⟨√m⟩² = 0.37. Summed over the polar modes, α is 0.40, and with a mean phonon of 21 meV the length √(ħ/2mω) is 21.8 Å. The polaron is bound by 8.7 meV, and its mass is 0.38.", "Holes, at the zone-boundary point k = (0.5, 0, 0): the conductivity mass is 0.75, and α uses ⟨√m⟩² = 1.1. Summed over the polar modes, α is 0.72, and with a mean phonon of 22 meV the length √(ħ/2mω) is 12.6 Å. The polaron is bound by 15.6 meV, and its mass is 0.88. With the band's anisotropy, the coupling adds to the polaron's mass, to first order, as α = 0.95 would in a round band. By direction and band, the masses run from about 0.38 to 5.4 or more, so one mass stands for them only roughly.", "Each band within 0.12 eV of an edge is calculated out to 0.4 Å⁻¹ from it, and interpolated smoothly between the calculated directions. The conductivity mass is from the carriers' mean squared speed in those bands, by Boltzmann's weights. Their kT is set to two fifths of the phonons' energy, so that a parabolic band's current would be carried at that energy.", "For the coupling and the range of masses, a band is taken as a parabola in each direction, which understates α and the polaron's mass where it flattens further out. Where it doesn't reach the phonons' energy, the parabola is fitted where it comes nearest to that, and is rough. In the coupling, a split-off band counts by its Boltzmann factor at 300 K, or is left out if it's over 0.04 eV away and flat in some direction. A polaron's mass is the conductivity mass times the factor that Feynman's whole solution gives for the ellipsoid that best fits its band.", "With so narrow a calculated gap, ε∞ and a light band's mass can be far off, and the polarons' values with them."]}, "run_times": {"this_property": ["r²SCAN+rVV10 finite-difference Γ-point phonons with their ground state (6 atoms, 120 k-points): 3.1 min on 16 vCPUs (AMD EPYC).", "r²SCAN DFPT permittivity and Born charges with their ground state (6 atoms, 120 k-points, 840-point k-mesh for the field's response in a reduced basis): 4.0 min on 16 vCPUs (AMD EPYC).", "r²SCAN+rVV10 single point with band energies, 4 runs (6 atoms, 50 k-points): from 16 s (bands at 16 k-points) to 36 s (bands at 105 k-points) on 4 vCPUs (Intel Xeon), summing to 1.7 min.", "Together these used 2.0 vCPU-hours."]}}